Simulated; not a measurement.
{"formula": "Sc6AgGa2", "space_group": "P4_2/mnm", "property": "electric field gradients and quadrupole couplings", "method": {"name": "r²SCAN", "program": "dft", "known_error": "In our tests on 74 crystals, none a known magnet or with a U, 83 quadrupole couplings lay typically 10% from the measured ones, but small ones can be far off, and in four salts with nearly degenerate d orbitals Fe's Mössbauer splittings were mostly 1.6 to 3 times too large."}, "notes": ["The gradients are for atoms at rest. Vzz is the tensor's principal value of largest size. A coupling is the size of eQVzz/h, for the isotope's tabulated quadrupole moment Q (Stone, IAEA, INDC(NDS)-0833, 2021). A site's number counts its element's sites in the structure's order.", "The gradients are those of the magnetic state, whose order, uneven filling of the orbitals or slight distortion can give a site a gradient or an asymmetry that the structure's symmetry forbids. Where it makes a site's atoms differ, the largest is given. An NQR line leaves out the hyperfine field of that order, which would split it."], "caution": "Some of these results are doubtful; see the notes after them.", "values": {"sites": {"Sc1": {"Vzz_1e21_V_per_m2": 1.29, "asymmetry": 0.49, "isotope": "45Sc", "quadrupole_coupling_size_MHz": 6.84, "highest_NQR_line_MHz": 1.43}, "Sc2": {"Vzz_1e21_V_per_m2": -0.48, "asymmetry": 0.94, "isotope": "45Sc", "quadrupole_coupling_size_MHz": 2.55, "highest_NQR_line_MHz": 0.494}, "Ag": {"Vzz_1e21_V_per_m2": 1.46, "asymmetry": 0.8}, "Ga": {"Vzz_1e21_V_per_m2": -2.25, "asymmetry": 0.91, "Vzz_axis": "along c", "isotope": "69Ga", "quadrupole_coupling_size_MHz": 9.3, "highest_NQR_line_MHz": 5.25}}}, "structure": {"cell": {"a": 9.089, "c": 4.597}, "sites": [["Sc", "4f", 0.3715, 0.3715, 0], ["Sc", "8i", 0.0231, 0.319, 0], ["Ag", "2a", 0, 0, 0], ["Ga", "4g", 0.2952, 0.7048, 0]], "relaxed_in": "r²SCAN", "starting_structure": "a calculated one from the Alexandria database"}, "ground_state": {"method": "r²SCAN", "program": "dft", "energy_above_hull_meV_per_atom": 101, "magnetic_order": "antiferromagnetic", "kind_of_order_is_decided_in_this_method": false}, "notes_on_the_results": {"notes": ["By Löwdin's projections, Ga's p orbital along the axis of Vzz holds 1.03 electrons, and the two across it 0.99 each on average. These counts move charge from anions to cations, so they compare only between sites with like neighbours, and to about 0.03 electron. In our tests an imbalance of under 0.2 electron followed the gradient poorly.", "At Sc1, Sc2 and Ag, a coarser mesh of k-points may change the gradient by up to a quarter, or by 0.04 × 10²¹ V/m² where it is small.", "Where the asymmetry is near 1, Vzz's sign and axis say little.", "The remaining notes are on the crystal's structure and ground state.", "The magnetic order is undecided, since the lowest states are too close to rank with confidence. DFT often gives a metal weak moments that the real one lacks, so this one's may not be real.", "In its magnetic order, a distortion shifts atoms by up to 0.02 Å, which is averaged out in the structure that is given."]}, "run_times": {"this_property": ["r²SCAN single point with electric field gradients, 2 runs (36 atoms, spin-polarised): 2.5 min (5×5×5 k-mesh) and 3.0 min (128 k-points) on 16 vCPUs (Intel Xeon).", "r²SCAN single point (36 atoms, 128 k-points, spin-polarised): 5.4 min on 16 vCPUs (Intel Xeon).", "Together these used 2.9 vCPU-hours."]}}